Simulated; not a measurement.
{"fragment": "RuH(PF3)3", "formula": "RuP3HF9", "face": "RuAl(110)", "about": "Part of a network of reactions for the thermal atomic layer deposition of RuAl on itself. The slab was cut from the crystal at rev-vdW-DF2's lattice (a = 2.993 Å), and is 6.3 Å thick, with its lowest 50% of atoms held and Al and Ru outermost. In rev-vdW-DF2 its surface energy is 42% above that of the lowest face that was tried, (100), at chemical potentials midway between those of the film's equilibria with its two neighbouring solids. In rev-vdW-DF2's tests of this slab with Cl, CO and an adatom, a finer k-mesh than the energies' moved an energy of adsorption by up to 0.007 eV (0.4%), a wider cell (where the site was the same) by 0.01 eV (0.6%), and more held layers by 0.05 eV (2.7%), where the percentages are of those energies' mean size. The clean slab has no moment in rev-vdW-DF2, but r²SCAN+rVV10 has a magnetic state that is 1 meV an atom lower, which isn't used.", "method": "Plane-wave PAW DFT. rev-vdW-DF2 made the structures and vibrations, from starts that learned potentials proposed, and r²SCAN+rVV10, optB88-vdW and RPBE are single points on those structures. optB88-vdW is close kin to rev-vdW-DF2, so their agreement shows little, and RPBE has no dispersion, so it binds large fragments too weakly. A star marks what is adsorbed. Each fragment is alone in its cell on a clean face, where a film that grows is crowded and rough. Energies are electronic, with no zero-point energy unless they say so. The slab is Al56Ru56, with its lowest 56 atoms held, in a cell of 1.77 nm² by 25 Å, with a dipole correction. Its k-mesh is 2×2 shifted for structures and 3×3 shifted for energies, which are extrapolated from a Gaussian smearing of 0.2 eV. Each energy had a search for lower electronic states. rev-vdW-DF2's also tested for a magnet, and the other methods have spin only where it found one. Free molecules and solids were relaxed in rev-vdW-DF2 too, in cells and meshes of their own, and each method has one cutoff for them and the slab. Atoms count as bonded within 1.22 times the sum of their covalent radii plus 0.1 Å, and hollows of different stacking aren't told apart. Wavenumbers are with the slab held still, so by the reduced mass the stretch of a bond to one of its atoms is too low, by up to about half where that atom is much the lighter.", "search": "The learned potential PET-MAD relaxed 112 starts, which were made by docking it at random sites. It then tried 96 changes to the lowest. Another learned potential relaxed 144 more starts. DFT relaxed 4 of the proposed structures.", "known_errors": ["Against 9 binding energies of H, O and small molecules on Ru, Rh and Ir, derived from measurements, the mean absolute error was 0.33 eV (29% of the mean size) in rev-vdW-DF2, 0.49 (43%) in r²SCAN+rVV10, 0.33 (29%) in optB88-vdW and 0.29 (25%) in RPBE. In rev-vdW-DF2, all of them were too strong. RPBE's error is mostly that of NH₃ and two alkanes, which it binds too weakly or not at all. In rev-vdW-DF2, 7 differences between them of over 0.2 eV (0.61 on average) were 25% off, and 100% had the right sign. So rev-vdW-DF2 missed our pass mark (0.2 eV and 25%, with differences under 50% off and 85% right in sign). Trends between faces are barely tested. No measured case had a halogen, a precursor or a large ligand, or was on Mo or a compound.", "In all 26 whole reactions that were checked against tabulated enthalpies (of metal halides, carbonyls and RuO₄), all four methods put the way from the gaseous precursor to the film too far uphill, by a mean 1.6 to 1.9 eV a molecule (47% to 57% of the mean size). Their spread doesn't show this error, and how it's shared among the steps is unknown.", "A random 75 early fragments were searched again, about three times as hard and from another seed. In rev-vdW-DF2 that found a state over 0.1 eV lower (3% of a mean formation energy) in 6 of them, by at most 0.8 eV. The larger ones among them had had about 50 to 65 starts on PET-MAD, where later ones have 112."], "first_starts_that_became_something_else_on_PET-MAD": {"RuH(PF2)(PF3)2* + F*": 20, "RuH(PF2)2(PF3)* + 2 F*": 14, "Ru(PF2)2(PF3)* + 2 F* + H*": 10, "Ru(PF3)3* + H*": 6, "others": 30}, "formation_energy_eV": {"reaction": "Ru(solid) + 9 HF(g) + 3 PH3(g) → RuH(PF3)3* + 8.5 H2(g)", "rev-vdW-DF2": -7.86, "r²SCAN+rVV10": -8.99, "optB88-vdW": -8.32, "RPBE": -5.07, "range": "3.92 eV, 52% of their mean size (1.13 eV without RPBE)", "signs": "agree"}, "in_rev-vdW-DF2": {"bonded": "Ru to 2 Al and 2 Ru; H to 1 Ru", "bonds_to_the_slab_Å": {"Ru1–Al(s)": [2.61, 2.63], "Ru1–Ru(s)": [2.95, 2.95], "H14–Ru(s)": [1.78]}, "own_bonds_Å": {"Ru1–P3": 2.2, "F2–P3": 1.61, "P3–F4": 1.59, "P3–F5": 1.59, "Ru1–P7": 2.21, "F6–P7": 1.6, "P7–F8": 1.58, "P7–F9": 1.58, "Ru1–P11": 2.21, "F10–P11": 1.59, "P11–F12": 1.59, "P11–F13": 1.58, "Ru1–H14": 1.86}, "bader_charge_e": -1.02, "bader_charges_e": {"Ru1": -0.47, "F2": -0.82, "P3": 2.26, "F4": -0.81, "F5": -0.79, "F6": -0.81, "P7": 2.35, "F8": -0.81, "F9": -0.79, "F10": -0.81, "P11": 2.35, "F12": -0.81, "F13": -0.79}, "work_function_eV": {"clean": 4.91, "with_it": 5.3}, "d_band_centre_of_the_bonded_atoms_when_clean_eV": -0.83, "largest_move_of_a_slab_atom_Å": 0.09, "wavenumbers_cm-1": "22 31 35 37 43 51 54 63 66 68 78 117 173 185 186 199 205 212 278 286 304 317 334 351 359 363 381 476 484 488 505 722 763 773 780 789 798 808 813 851 939 1247", "poses_and_their_eV_above_it_on_the_structures_mesh": [["Ru to 2 Al and 2 Ru; H to 1 Ru", 0.0], ["Ru to 2 Al and 2 Ru; P to 1 Ru; H to 1 Ru", 0.01]], "structure_Å": "Ru1 0.00 0.00 2.09; F2 -3.32 0.24 2.61; P3 -1.86 0.84 2.93; F4 -2.25 2.38 2.94; F5 -2.00 0.66 4.50; F6 -1.01 -3.06 2.96; P7 0.02 -1.87 3.28; F8 1.33 -2.76 3.37; F9 -0.28 -1.79 4.82; F10 1.28 2.82 3.28; P11 1.31 1.23 3.38; F12 2.88 1.05 3.32; F13 1.16 1.14 4.95; H14 1.60 -0.60 1.36; Al(s) 1.18 0.93 -0.05; Al(s) -1.28 -0.91 -0.02; Ru(s) -1.27 1.71 0.05; Ru(s) 1.22 -1.72 0.03"}, "doubts": ["Some of these results are doubtful; see the notes after them."], "notes_on_the_results": {"doubts": ["In DFT 1 of its 4 starts didn't stay whole, and the lowest of those became RuH(PF2)(PF3)2* + F*, so this minimum may be a high and short-lived one, whose energy is no guide to how strongly the face binds it."]}, "run_times": ["a search for a fragment's poses with the learned potential PET-MAD (126 atoms): 1,053 s on 16 vCPUs (AMD EPYC).", "relaxations with a learned potential, and not DFT (126 atoms): 45 s on one shared H100.", "rev-vdW-DF2 relaxation of a slab, 5 runs (112 to 126 atoms): 59 to 2,041 s each on 16 vCPUs (AMD EPYC, Intel Xeon).", "rev-vdW-DF2 single point on a slab, with a search for lower electronic states, 4 runs (112 to 126 atoms): 43 to 1,091 s each on 16 vCPUs (AMD EPYC, Intel Xeon).", "r²SCAN+rVV10 single point on a slab, with a search for lower electronic states, 2 runs (112 to 126 atoms): 177 to 373 s each on 16 vCPUs (AMD EPYC, Intel Xeon).", "optB88-vdW single point on a slab, with a search for lower electronic states, 2 runs (112 to 126 atoms): 57 to 302 s each on 16 vCPUs (AMD EPYC, Intel Xeon).", "RPBE single point on a slab, with a search for lower electronic states, 2 runs (112 to 126 atoms): 69 to 75 s each on 16 vCPUs (AMD EPYC).", "rev-vdW-DF2 force constants of an adsorbate by finite differences in the DFT code, 3 runs (126 atoms): 1,104 to 2,013 s each on 16 vCPUs (Intel Xeon)."]}